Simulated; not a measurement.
{"material": "AlN with In on 16.7% of the cation sites, with the dopants in quasi-random arrangement 3, stress-free", "wanted": "its permittivity, stiffness and piezoelectric constants", "series": ["AlN with 8 In on cation sites, in a cell of 48 formula units, stress-free: the dopants' arrangement changes", "AlN with 8 X on cation sites, in a cell of 48 formula units, with the dopants in quasi-random arrangement 3, stress-free: the element X changes", "AlN with n In on cation sites, in a cell of 48 formula units, with the dopants in quasi-random arrangement 3, stress-free: the number n changes"], "method": "Plane-wave PAW DFT in our DFT code, at 0 K, in a neutral periodic cell of 48 formula units, Al40In8N48, with a smooth cutoff centred at 570 eV (510 in HSE06). Structures were searched with the learned potential PET-MAD, and relaxed on the forces of r²SCAN+rVV10. The cations are in one fixed quasi-random arrangement. The cell's a and c are relaxed, and it keeps its hexagonal shape. Values in r²SCAN, PBEsol, LDA and HSE06 are each relaxed again in that functional, on its own lattice. Gaps are between the last filled and the first empty level on four k-points that include Γ, after a search for lower electronic states. Optical permittivities and Born charges are by perturbation theory, on k-points that our DFT code refines. The ions' harmonic response, the stiffness and the Berry phases are by finite differences on the k-point (¼, ¼, ¼), and in HSE06 on those four points.", "definitions": "Permittivities are relative and at fixed strain, stiffnesses are at fixed field, and piezoelectric constants are the proper ones. All are those of one domain, with no part from moving walls, hopping defects or a change of phase. Axis 3 is c, from a cation to the anion that it bonds along c, and the tensors are averaged about it. d33f = e33/C33 and e31f = e31 − e33·C13/C33 are a clamped film's, kt² = e33²/(e33² + ε₀·ε33·C33), and the sound speed is the longitudinal one at open circuit. The effective polar frequency is that at which one vibration with all the Born charges' strength would give the ions' part of the permittivity. The shifts are means along axis 3, for a field or a strain along it, and linearity is tested only there. Coordinations are Hoppe's effective ones.", "known_errors": ["Mean errors of r²SCAN+rVV10 against measurements at room temperature, with marks that were set beforehand: undoped wurtzites' stiffness, 5% on 15 values (mark 10%); undoped wurtzites' piezoelectric constants, 17% on 6 values (mark 20%); undoped wurtzites' static permittivity, 8% on 5 values (mark 15%); AlScN's stiffness, 5% on 14 values (mark 10%) and 8% on 6 changes with doping (mark 50%); AlScN's piezoelectric constants e, 10% on 11 values (mark 20%) and 22% on 2 changes with doping (mark 50%); AlScN's piezoelectric constants d, 13% on 7 values (mark 30%); d33 in wurtzite alloys other than AlScN, 57% on 4 values (mark 30%), which misses; their gain in d33, 37% on 6 changes with doping (mark 50%); AlN alloys' coupling, 36% on 7 values (mark 30%) and 65% on 2 changes with doping (mark 50%), which misses; AlN alloys' sound speed, 6% on 5 values (mark 7%) and 20% on 3 changes with doping (mark 50%); AlN alloys' static permittivity, 19% on 8 values (mark 20%); wurtzites' optical permittivity, 12% on 11 values (mark 10%) and 37% on 5 changes with doping (mark 50%), which misses.", "For AlN and its alloys alone, the sizes were off by these amounts: static permittivity −35 to +15% (9 values); constants e −13 to +24% (14 values); constants d −22 to +28% (9 values); coupling −4 to +94% (7 values); stiffness −16 to +14% (19 values); optical permittivity −6 to −3% (3 values).", "Most alloys' measured values are films' or resonators', and laboratories differ by up to about half, so that error may not all be the method's. Strained films, GaN's piezoelectric constants and hosts other than AlN, GaN and ZnO weren't checked against measurements.", "Against denser k-meshes, in three alloys, the semilocal permittivities, stiffnesses and e33 moved by 0.2% at most, and the shears' e by under 2%.", "In 8 polar cells VASP, along our DFT code's patterns of shifts, differed on average by 12.6% in the ions' part of ε33, 1.2% in e33 and 0.3% in C33.", "In 12 nitride alloys, the standard deviation between two or three quasi-random arrangements was 0 to 8% in e33, 1 to 12% in d33f and 0 to 5% in ε33."], "phases": {"wurtzite": {"static_permittivity_33": {"r²SCAN+rVV10": 9.76, "r²SCAN": 9.8, "PBEsol": 10.43, "LDA": 10.11, "HSE06": 9.67}, "static_permittivity_11": {"r²SCAN+rVV10": 8.41, "r²SCAN": 8.44, "PBEsol": 8.96, "LDA": 8.72, "HSE06": 8.31}, "optical_permittivity_33": {"r²SCAN+rVV10": 4.78, "r²SCAN": 4.76, "PBEsol": 5.22, "LDA": 5.09, "HSE06": 4.64}, "optical_permittivity_11": {"r²SCAN+rVV10": 4.59, "r²SCAN": 4.57, "PBEsol": 4.99, "LDA": 4.87, "HSE06": 4.46}, "e33_C_per_m2": {"r²SCAN+rVV10": 1.39, "r²SCAN": 1.34, "PBEsol": 1.42, "LDA": 1.48, "HSE06": 1.39}, "e31_C_per_m2": {"r²SCAN+rVV10": -0.59, "r²SCAN": -0.57, "PBEsol": -0.62, "LDA": -0.64, "HSE06": -0.59}, "e15_C_per_m2": {"r²SCAN+rVV10": -0.36, "r²SCAN": -0.34, "PBEsol": -0.37, "LDA": -0.39, "HSE06": -0.35}, "d33_pm_per_V": {"r²SCAN+rVV10": 5.3, "r²SCAN": 5.1, "PBEsol": 5.9, "LDA": 5.8, "HSE06": 5.3}, "d31_pm_per_V": {"r²SCAN+rVV10": -2.3, "r²SCAN": -2.2, "PBEsol": -2.6, "LDA": -2.6, "HSE06": -2.3}, "d15_pm_per_V": {"r²SCAN+rVV10": -3.5, "r²SCAN": -3.3, "PBEsol": -4.0, "LDA": -4.0, "HSE06": -3.4}, "d33f_pm_per_V": {"r²SCAN+rVV10": 3.89, "r²SCAN": 3.77, "PBEsol": 4.25, "LDA": 4.2, "HSE06": 3.89}, "e31f_C_per_m2": {"r²SCAN+rVV10": -1.01, "r²SCAN": -0.96, "PBEsol": -1.06, "LDA": -1.1, "HSE06": -1.0}, "thickness_coupling_kt2_percent": {"r²SCAN+rVV10": 5.9, "r²SCAN": 5.5, "PBEsol": 6.2, "LDA": 6.5, "HSE06": 5.9}, "C33_GPa": {"r²SCAN+rVV10": 358, "r²SCAN": 357, "PBEsol": 335, "LDA": 352, "HSE06": 358}, "C11_GPa": {"r²SCAN+rVV10": 363, "r²SCAN": 362, "PBEsol": 339, "LDA": 356, "HSE06": 364}, "C12_GPa": {"r²SCAN+rVV10": 136, "r²SCAN": 132, "PBEsol": 130, "LDA": 138, "HSE06": 135}, "C13_GPa": {"r²SCAN+rVV10": 107, "r²SCAN": 104, "PBEsol": 104, "LDA": 110, "HSE06": 107}, "C44_GPa": {"r²SCAN+rVV10": 104, "r²SCAN": 104, "PBEsol": 95, "LDA": 98, "HSE06": 105}, "sound_speed_along_c_km_per_s": {"r²SCAN+rVV10": 9.57, "r²SCAN": 9.55, "PBEsol": 9.3, "LDA": 9.44, "HSE06": 9.56}, "gap_eV": {"r²SCAN+rVV10": 3.41, "r²SCAN": 3.42, "PBEsol": 2.84, "LDA": 3.05, "HSE06": 4.22}, "lattice_constants_A": {"r²SCAN+rVV10": [3.173, 5.1], "r²SCAN": [3.178, 5.109], "PBEsol": [3.18, 5.112], "LDA": [3.154, 5.072], "HSE06": [3.174, 5.096]}, "what_explains_them_in_r²SCAN+rVV10": {"c_over_a": 1.607, "mean_u": 0.3806, "least_and_most_buckling_of_a_column_A": [0.4, 0.7], "volume_per_cation_site_A3": 22.24, "density_g_per_cm3": 4.154, "by_element": {"Al": {"coordination": 4.0, "bond_A": 1.901, "bader_charge_e": 2.5, "born_charge_11_33_e": [2.56, 2.7], "shift_against_N_pm_per_MV_per_cm": 0.21, "shift_against_N_pm_per_percent_of_strain": 0.83}, "In": {"coordination": 4.0, "bond_A": 2.11, "bader_charge_e": 1.55, "born_charge_11_33_e": [2.64, 2.85], "shift_against_N_pm_per_MV_per_cm": 0.28, "shift_against_N_pm_per_percent_of_strain": 1.63}, "N": {"coordination": 3.8, "bond_A": 1.918, "bader_charge_e": -2.34, "born_charge_11_33_e": [-2.57, -2.72]}}, "largest_shear_stress_that_the_held_shape_leaves_GPa": 0.3, "effective_polar_frequency_11_33_per_cm": [630, 584], "ions'_part_of_the_permittivity_33": {"linear": 4.98, "between fields of ±1 MV/cm": 4.98}, "with_the_ions_clamped": {"e33_C_per_m2": -0.52, "C33_GPa": 449}, "ions'_part_of_e33_C_per_m2": {"linear": 1.91, "between strains of ±0.5%": 1.91}}}}, "changes": {"from": "AlN with In on 16.7% of the cation sites, stress-free", "the wurtzite phase's static permittivity along c": {"r²SCAN+rVV10": -0.02, "r²SCAN": -0.02, "PBEsol": 0.0, "LDA": -0.01, "HSE06": -0.02, "methods_agree_on_the_sign": "too close to tell"}, "the wurtzite phase's e33, in C/m²": {"r²SCAN+rVV10": 0.02, "r²SCAN": 0.02, "PBEsol": 0.02, "LDA": 0.03, "HSE06": 0.02, "methods_agree_on_the_sign": "yes"}, "the wurtzite phase's d33 with its plane clamped, in pm/V": {"r²SCAN+rVV10": 0.09, "r²SCAN": 0.1, "PBEsol": 0.11, "LDA": 0.1, "HSE06": 0.1, "methods_agree_on_the_sign": "yes"}, "the wurtzite phase's thickness coupling kt², in %": {"r²SCAN+rVV10": 0.2, "r²SCAN": 0.2, "PBEsol": 0.3, "LDA": 0.3, "HSE06": 0.2, "methods_agree_on_the_sign": "yes"}, "the wurtzite phase's C33, in GPa": {"r²SCAN+rVV10": -3, "r²SCAN": -2, "PBEsol": -2, "LDA": -3, "HSE06": -2, "methods_agree_on_the_sign": "yes"}}, "r²SCAN+rVV10_structure_of_the_wurtzite_phase": {"cell_A": [[9.519, 0.0, 0.0], [0.0, 10.992, 0.0], [0.0, 0.0, 10.201]], "fractional_positions": {"Al": "0.0003 0.9999 0.9962; 0.1629 0.2492 0.9989; 0.9996 0.1654 0.2476; 0.1653 0.4113 0.2480; 0.9954 0.9995 0.5044; 0.1635 0.2533 0.4977; 0.0019 0.1656 0.7495; 0.1651 0.4141 0.7491; 0.0037 0.5005 0.9949; 0.1598 0.7478 0.9918; 0.9992 0.6650 0.2489; 0.0013 0.5001 0.5036; 0.1576 0.7458 0.5101; 0.9982 0.6652 0.7503; 0.1646 0.9172 0.7554; 0.3315 0.0075 0.9971; 0.4977 0.2576 0.9948; 0.3338 0.1760 0.2441; 0.4965 0.4181 0.2478; 0.4997 0.2570 0.5042; 0.3315 0.1709 0.7545; 0.4989 0.4179 0.7495; 0.3276 0.4919 0.9953; 0.5048 0.9202 0.2530; 0.3290 0.4935 0.5040; 0.3278 0.6621 0.7513; 0.4984 0.9188 0.7540; 0.8384 0.2535 0.9904; 0.6731 0.0019 0.5071; 0.8383 0.2493 0.5099; 0.6662 0.1707 0.7456; 0.8349 0.4175 0.7497; 0.6672 0.4982 0.9945; 0.8415 0.7452 0.9995; 0.6714 0.6672 0.2501; 0.8350 0.9111 0.2539; 0.6696 0.4968 0.5046; 0.8384 0.7472 0.4990; 0.6720 0.6644 0.7518; 0.8368 0.9128 0.7466", "In": "0.1661 0.9206 0.2458; 0.3304 0.0089 0.5036; 0.4990 0.7457 0.9974; 0.3267 0.6589 0.2508; 0.5049 0.7465 0.5033; 0.6745 0.0039 0.9955; 0.6670 0.1670 0.2552; 0.8332 0.4214 0.2499", "N": "0.9811 0.0068 0.1822; 0.1627 0.2468 0.1877; 0.9994 0.1647 0.4394; 0.1623 0.4164 0.4382; 0.9999 0.0005 0.6911; 0.1660 0.2492 0.6867; 0.0013 0.1645 0.9354; 0.1630 0.4112 0.9357; 0.0170 0.5067 0.1818; 0.1499 0.7446 0.1741; 0.0000 0.6632 0.4390; 0.1503 0.9072 0.4533; 0.0017 0.5002 0.6910; 0.1636 0.7506 0.6968; 0.9995 0.6631 0.9347; 0.1672 0.9179 0.9442; 0.3518 0.0124 0.1858; 0.4909 0.2600 0.1807; 0.3337 0.1892 0.4310; 0.5015 0.4207 0.4394; 0.3311 0.0032 0.7101; 0.4966 0.2520 0.6909; 0.3312 0.1732 0.9408; 0.4985 0.4210 0.9349; 0.3298 0.4798 0.1811; 0.5112 0.7568 0.2076; 0.3146 0.6572 0.4587; 0.5152 0.9276 0.4363; 0.3313 0.4961 0.6908; 0.4999 0.7483 0.7141; 0.3141 0.6538 0.9366; 0.4860 0.9263 0.9337; 0.6719 0.9844 0.2002; 0.8481 0.2454 0.1742; 0.6686 0.1706 0.4651; 0.8359 0.4133 0.4595; 0.6680 0.9992 0.6956; 0.8373 0.2503 0.6952; 0.6664 0.1872 0.9315; 0.8366 0.4188 0.9387; 0.6486 0.5090 0.1806; 0.8360 0.7470 0.1892; 0.6868 0.6545 0.4352; 0.8341 0.9148 0.4437; 0.6660 0.4992 0.6915; 0.8340 0.7478 0.6858; 0.6861 0.6588 0.9351; 0.8518 0.9047 0.9306"}}, "run_times": ["one phase's search with PET-MAD, and its r²SCAN+rVV10 relaxations in our DFT code, 2 runs (96 atoms): 105 to 236 s each on 8 vCPUs (AMD EPYC).", "r²SCAN+rVV10 relaxations and responses to fields and strains, for 1 phase, in our DFT code (96 atoms): 47 s on one H200.", "the phases relaxed again in r²SCAN, in our DFT code, with steps from PET-MAD (96 atoms): 42 s on 8 vCPUs (AMD EPYC).", "r²SCAN relaxations and responses to fields and strains, for 1 phase, in our DFT code (96 atoms): 36 s on one H200.", "the phases relaxed again in PBEsol, in our DFT code, with steps from PET-MAD (96 atoms): 45 s on 8 vCPUs (AMD EPYC).", "PBEsol relaxations and responses to fields and strains, for 1 phase, in our DFT code (96 atoms): 29 s on one H200.", "the phases relaxed again in LDA, in our DFT code, with steps from PET-MAD (96 atoms): 42 s on 8 vCPUs (AMD EPYC).", "LDA relaxations and responses to fields and strains, for 1 phase, in our DFT code (96 atoms): 24 s on one H200.", "HSE06 relaxations and responses to fields and strains, for 1 phase, in our DFT code (96 atoms): 103 s on one H200."]}